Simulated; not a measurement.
{"formula": "Cs2SnI6", "space_group": "Fm-3m", "property": "relaxed structure and ground state", "method": {"name": "r²SCAN", "program": "VASP 6.6.1", "in_general": "The crystal is relaxed with density functional theory in VASP, a plane-wave PAW code, using r²SCAN, a meta-GGA functional, with spin. DFT starts from a learned potential's guess (PET-MAD or PET-OMat) where that lies near the starting structure, and from the starting structure too where the guess goes far. A few collinear magnetic orders are tried wherever a moment survives, and the relaxation keeps the starting symmetry unless such an order lowers it. All this is at 0 K, for perfectly ordered crystals, without zero-point energy, spin–orbit coupling, a Hubbard U or long-range dispersion forces. VASP gives the energies, forces and stresses, and our own optimiser moves the atoms and the cell, with the stress corrected for the finite cutoff.", "caveats": ["Spin–orbit coupling, which is left out, may narrow or close this gap. In our tests on 207 iodides, pooled over methods from PBE and r²SCAN to hybrids and G₀W₀, it took 0.2 eV off the gap in the median, and up to 0.5."]}, "structure": {"cell": {"a": 11.84}, "sites": [["Cs", "8c", 0.25, 0.25, 0.25], ["Sn", "4a", 0, 0, 0], ["I", "24e", 0.2437, 0, 0]], "relaxed_in": "r²SCAN", "starting_structure": "a measured one from the Crystallography Open Database", "before_relaxation": {"space_group": "Fm-3m", "cell": {"a": 11.628}, "sites": [["Cs", "8c", 0.25, 0.25, 0.25], ["Sn", "4a", 0, 0, 0], ["I", "24e", 0.2454, 0, 0]]}}, "values": {"volume_Å3_per_atom": 46.11, "density_g_per_cm3": 4.59, "formation_energy_eV_per_atom": -1.075, "cohesive_energy_eV_per_atom": 2.42, "band_gap_eV": 0.44, "least_direct_gap_eV": 0.44, "magnetic_order": "none"}, "measured": ["Measured at an unlisted temperature: a = 11.628 Å (Stoumpos et al., Inorganic Chemistry, 2013; COD 4335642). The relaxed volume is 5.6% larger. In the measured cell, the relaxed fractional coordinates put every atom within 0.02 Å of its measured place."], "notes_on_the_results": {"notes": ["Relaxed Cs₂SnI₆: space group Fm-3m, 9 atoms in the primitive cell, 46.11 Å³ per atom, 4.59 g/cm³", "Neighbours: Cs has 12 I at 4.19 Å [CsI₁₂ cuboctahedron]. Sn has 6 I at 2.89 Å [SnI₆ octahedron]. I has 1 Sn at 2.89 Å and 4 Cs at 4.19 Å.", "Formation energy: −1.075 eV per atom, from bcc Cs (space group Im-3m), grey Sn (space group Fd-3m) and solid I₂ (space group Cmce).", "Magnetism: no moments survive from a start with parallel spins.", "Band gap (r²SCAN): 0.44 eV, direct, at Γ. Spin–orbit coupling, which is left out, may narrow or close this gap. In our tests on 207 iodides, pooled over methods from PBE and r²SCAN to hybrids and G₀W₀, it took 0.2 eV off the gap in the median, and up to 0.5."]}, "run_times": {"this_calculation": ["VASP, r²SCAN single point (9 atoms, 16 k-points, spin-polarised, light settings): 1.9 min on 4 vCPUs (Intel Xeon).", "The learned potential PET-OMat, finite-difference Hessian to precondition DFT's relaxation, 2 runs (9 atoms): 10 to 12 s each on 4 vCPUs (Intel Xeon).", "VASP, r²SCAN relaxation, 2 runs (9 atoms, 3 steps): 3.5 min (3×3×3 k-mesh) and 5.0 min (4×4×4 k-mesh) on 4 vCPUs (Intel Xeon).", "VASP, r²SCAN single point with band energies (9 atoms, 4×4×4 k-mesh, bands at 34 k-points): 5.7 min on 4 vCPUs (Intel Xeon).", "Together these used 66 vCPU-minutes."]}}